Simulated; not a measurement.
{"formula": "Ba3ZnNb2O9", "space_group": "P-3m1", "property": "point defect", "of": {"defect": "Li on Zn's site"}, "method": {"name": "r²SCAN supercell at one k-point, searched from several starting structures in PBEsol, relaxed in VASP, given its energies by single points in our DFT code, corrected for its size, and set against HSE06's band edges", "program": "VASP 6.6.1 for the supercells' structures, with our DFT code for their energies, our DFT code for the band edges and the permittivity, and pydefect 0.10.1 for the correction", "known_error": "Twenty-four acceptors' levels were 0.26 eV from measured ones on average, and mostly too deep; formation energies were 0.5 eV off for Schottky and Frenkel pairs, nearly all in halides, and a like calculation of neutral oxygen vacancies was 0.8 eV off. All those tests but the oxygen vacancies' had VASP's energies for the supercells, and not our DFT code's. The cells weren't relaxed again in our DFT code, which would usually change the energies only slightly."}, "notes": ["Charges from +3 to −1 were calculated, in a supercell of 90 atoms whose images lie 10.0 Å apart. There, at one mean-value k-point, away from Γ, VASP relaxed 15 defect structures with PBEsol, and then, with r²SCAN, the best at each charge that the defect held. A relaxation stops, often at its first step in the second functional, once it is predicted to gain under 4 meV more in the first or 8 meV in the second, and that gain is counted. One that runs out of steps may have up to 50 meV left. The size correction (after Kumagai and Oba) uses a static permittivity of 36 to 60 by axis.", "Only the nearest neighbours are listed, so longer bonds may be left out. In such a compound of Nb, HSE06's gap may be too wide as well as too narrow, and the levels' depths err with it. The edges' error also passes into the formation energies of charged states, and of those with a shallow or localised carrier.", "The remaining notes are on the crystal's structure and ground state.", "In a wide-gap oxide of Ti, V, Nb, Ta, Mo or W, the gap in r²SCAN is typically 0 to 15% below the measured edge of absorption, by our tests."], "caution": "Some of these results are doubtful; see the notes after them.", "structure": {"cell": {"a": 5.789, "c": 7.11}, "sites": [["Ba", "1a", 0, 0, 0], ["Ba", "2d", "1/3", "2/3", 0.3352], ["Zn", "1b", 0, 0, 0.5], ["Nb", "2d", "1/3", "2/3", 0.8227], ["O", "3e", 0.5, 0, 0], ["O", "6i", 0.1722, 0.8278, 0.6757]], "relaxed_in": "r²SCAN", "starting_structure": "a calculated one from the Materials Project"}, "values": {"host_band_gap_eV": 4.35, "stable_charges": null, "transition_levels": [{"charges": "+2/+1", "above_valence_band_eV": null, "below_conduction_band_eV": null}, {"charges": "+1/-1", "above_valence_band_eV": null, "below_conduction_band_eV": null}], "formation_energy_with_fermi_level_at_valence_band_top_eV": {"+2": null, "+1": null, "-1": 1.92}, "formation_energy_with_fermi_level_in_mid_gap_eV": -0.25, "growth_for_these_energies": {"favours_the_defect": "most", "chemical_potentials_from_elements_at_0_K_eV": {"Li": -2.47, "Zn": -2.26}, "in_equilibrium_with": ["O₂ gas at 1000 K and 1 bar", "solid BaZnO₂ from the Materials Project", "solid LiBa₄Nb₃O₁₂ from the Materials Project"]}, "unpaired_electrons": {"+2": null, "+1": 0, "-1": 0}}, "ground_state": {"method": "r²SCAN", "program": "our DFT code", "energy_above_hull_meV_per_atom": 0, "magnetic_order": "none"}, "notes_on_the_results": {"notes": ["Aligned by the mean electrostatic potential, HSE06's valence-band top lies 0.75 eV below r²SCAN's, and its conduction-band bottom 0.31 eV above r²SCAN's, whose gap is 3.29 eV with the supercell's settings. Unless it is said below, a deep level stays put while those edges move, so its depth changes by that edge's shift.", "The formation energies and levels are from single points in our DFT code with r²SCAN, at the same k-point, on the structures that VASP relaxed: the perfect cell's and the defect's at charges of +3, +2, +1 and −1, and also as the trapped hole distorts it. The elements' energies are our DFT code's too, as the chemical potentials are. The structures, the spins, the orbitals that decide which states count and the relaxation that follows a capture are VASP's. So are r²SCAN's own gap and band edges above.", "At a charge of −1, it has 6 O at 2.10 to 2.20 Å, where Zn had 6 O at 2.13 Å. At a charge of +2, with one unpaired electron and 83% of the atoms' spin on two O, it has 6 O at 1.88 to 2.25 Å, where Zn had 6 O at 2.13 Å, and lies 0.4 Å off the site, and one O atom has moved 1.5 Å off its site, and two O have formed a bond of 1.36 Å.", "At a charge of +1 it or the atoms near it can rearrange, but the best such structure that was found didn't come out stable: it has 6 O at 1.95 to 2.19 Å, where Zn had 6 O at 2.13 Å, and 2 O atoms have moved 0.7 Å off their sites, and two O have formed a bond of 1.54 Å.", "The following capture's numbers are only for information, and aren't settled, since one of its two states is never stable. At a charge of 0 the defect can capture an electron from the conduction-band bottom, which frees 3.71 eV. The atoms then move, by 2.9 amu^½ Å in mass-weighted distance, and give 1.37 eV to phonons, so the emission peaks at 2.34 eV. Of that relaxation, 0.30 eV is the correction for the cell's size, mostly for the ions' polarisation beyond it. The motion and its forces are only those within the cell. By the forces that set off that motion, the phonons' mean energy is 52 meV, and so the Huang–Rhys factor is 26. That makes the band 0.63 eV wide at half its height in the cold, and 0.72 eV at 300 K. The two states' parabolas cross 1.0 eV up, which is the classical barrier to capture without light. Any error in HSE06's gap passes into these energies. This capture is at the level (0/−1), 0.64 eV above the valence-band top and 3.71 eV below the conduction-band bottom. That isn't among the levels above, since the state at a charge of 0 misses being stable by 0.26 eV where it comes nearest. In that state the hole traps itself. It is shared by two O, which close from 2.81 to 2.49 Å and hold 59% and 25% of its orbital.", "The closed shell at a charge of +1 came out unstable beside a stable open one, from whose structure it wasn't started. So a lower form or spin of it may have been missed, and its energy and levels aren't settled.", "With the Fermi level at the valence-band top, the formation energy is 1.28 eV at a charge of 0. By these runs that charge is never stable.", "O₂ is taken as no richer than at 1000 K and 1 bar, and all else is at 0 K. With the Fermi level near enough to the valence-band top, or less than 2.43 eV below the conduction-band bottom, its energy is below zero, so it would form until it had pushed the Fermi level back.", "With two or more holes, this defect may have a lower structure than the search found, since two O atoms can then bond, and not every pair was tried. So the values that this is likeliest to change aren't given, and the others are for the structures that were found.", "At one or more charges, the potentials at the distant atoms, on which the correction for the supercell's size is aligned, disagree among themselves. So that correction is unusually uncertain there, and the values that it's likeliest to spoil aren't given."]}, "run_times": {"this_property": ["Our DFT code, r²SCAN single point (15 atoms, 4×4×4 k-mesh): 7 s on 4 vCPUs (AMD EPYC).", "Our DFT code, HSE06 single point with band energies (15 atoms, 36 k-points, bands at 2 k-points): 39 s on 16 vCPUs (AMD EPYC).", "Our DFT code, r²SCAN single point with band energies (15 atoms, 100 k-points, bands at 4 k-points): 12 s on 4 vCPUs (AMD EPYC).", "Our DFT code, r²SCAN DFPT Γ-point phonons, permittivity and Born charges with their ground state (15 atoms, 4×4×4 k-mesh, further k-points of its own for the field's response): 24 s on 16 vCPUs (AMD EPYC).", "pydefect, finite-size charge corrections, 21 runs: 2 to 5 s each on 4 vCPUs, summing to 59 s.", "Our DFT code, r²SCAN single point, 6 runs (90 atoms, 1 k-point): from 37 s (charged cell) to 4.2 min (spin-polarised, charged cell) on 4 vCPUs (Intel Xeon), summing to 11 min.", "Our DFT code, r²SCAN single point with band energies (15 atoms, 100 k-points, bands at 16 k-points): 11 s on 4 vCPUs (Intel Xeon).", "Its runs, timed or not, include those on the perfect crystal, and any on an element, but not those behind its hull of competing phases."]}}